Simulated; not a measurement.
{"film": "amorphous In–Ga–Zn oxide (In:Ga:Zn = 5:1:6)", "defect": "one added H", "method": "Plane-wave PAW DFT in VASP 6.6.1, with the potentials In_d, Ga_d_GW, Zn, O and H, at 450 eV, in a periodic amorphous cell of about 72 metal atoms, made self-consistent at the one k-point (¼, ¼, ¼). Each run begins with a rough one in PBEsol, which in a charged cell gives a BRMIX warning, as it starts from neutral atoms. Every run is a single point at a structure that r²SCAN relaxed in our DFT code, in a cell that a learned potential had quenched. A defect's structure is a minimum from a search about one site. It needn't be the lowest there, nor its charge the stable one. The cell has one defect for about 100 O, and a uniform background cancels any charge. Its O are matched to the perfect film's by the least movement, which also names any vacant site, and a distance from the defect is from the nearest of that site and its H. r²SCAN and LAK are meta-GGAs, and HSE06 is a screened hybrid. A shift is a core electron's binding energy, as XPS sees it, less its element's mean in the perfect cell. An initial-state shift has no hole, and is that of the depth of r²SCAN's 1s level, for the metals too. A shift with the hole comes from the cost in total energy of taking an electron from one atom's O 1s, In 3d, Ga 2p or Zn 2p shell and out of the cell, while the valence electrons relax, without spin, and the atoms and the other core electrons are held. That cost less the 1s level's depth is set against its mean over eight O, or two atoms of that metal, drawn at random from the perfect cell, and the difference is added to the initial-state shift. A defect's cell is aligned with the perfect one on the levels of the half of the atoms that lie furthest from the defect. The atoms described are any hydroxyl's O, the nearest metal to any H on metal and, where electrons are trapped, the nearby metal or pair of metals whose spheres gain most s electrons in r²SCAN. Beside an H, those must also match the metals that hold the electrons in our DFT code. If that leaves no O or no metal, the most changed one is added, which is that within 4 Å whose 1s level the defect moves most, up or down. In, Ga and Zn count as bonded to O within 2.65, 2.35 and 2.5 Å, and to H within 2.45, 2.2 and 2.25, and H to O within 1.3.", "film's_making": "The film is modelled by 7 cubic, periodic and stoichiometric cells of 162 atoms, with no surface and no hydrogen of their own. A learned potential cooled each from a melt, at 10 K/ps from 1,900 to 700 K, at no pressure. 1 more of this film's cells was dropped for beginning to crystallise. r²SCAN relaxed the cells to zero pressure, though a cube keeps a shear stress of about 1 GPa, and aged them: it put a vacancy (neutral, and +2) or a proton at each O, or a hydride beside each metal atom, relaxed, undid that and relaxed again, and kept any form that was over 0.04 eV lower with no O–O or metal–metal bond. A wider search can still find lower ones. A sputtered or ALD film isn't made so, and its structure may differ.", "known_errors": "An initial-state shift can have the wrong sign beside a defect: in our first 450 or so defects, r²SCAN's hole added 0.4 to 1.0 eV at a hydroxyl, and took 0.3 to 1.0 eV from a metal with trapped electrons, 0.2 ± 0.1 from a hydride's metal and 0.1 ± 0.2 from an O beside a vacancy. Beside a charged defect that was alone, with no free carriers, the shifts would be roughly 0.2 eV higher for each positive charge and lower for each negative one, which can be 100% of them, and that isn't added. The few drawn atoms leave the zero of the shifts with a hole unsure by about 0.04 eV, or 8% of a shift of 0.5 eV. In five defects' cells, a cutoff of 600 eV or four k-points moved r²SCAN's shifts by at most 0.01 eV, or 2% of their mean size. Between gases, such shifts were within about 5% of those of PySCF with all electrons, though each metal had only two or three gases. No larger cell was tried, and no second code has repeated a film.", "lab_check": "Against hydroxyls' measured O 1s shifts in eight crystalline hydroxides and oxyhydroxides, r²SCAN's were 14% (0.16 eV) off on average, mostly too small, which passes our bar of 25%. LAK's and HSE06's were 12% off. In amorphous InGaZnO₄, ZnGa₂O₄ and ZnAl₂O₄, seven separations of O 1s from a metal's line, less the same in that metal's own oxide, were 92% (0.23 eV) off in r²SCAN, which misses that bar, though the sources themselves scatter by 0.1 to 0.3 eV. The shifts of metal–metal bonds in GaSe and InSe had the right sign and were 33% too small, but are too few for a test. No shift at a vacancy or a hydride was checked.", "series": "XPS shifts: added H atoms in amorphous In–Ga–Zn oxide (In:Ga:Zn = 5:1:6)", "cell": {"name": "cell 5, site 123", "atoms_with_no_defect": "In30 Ga6 Zn36 O90", "side_Å": 12.78, "film's_density_g/cm³": 6.14}, "charge": "−1", "hydrogen_is": "H on metal", "atoms_within_4_Å_of_the_defect_or_described_below,_by_their_numbers_in_this_cell,_xyz_in_Å": "H 162: 0.00 0.00 0.00; Zn 69: 0.52 1.51 0.37; In 21: 1.58 -0.93 -0.84; O 108: 1.26 -2.24 0.85; O 123: 0.26 -1.07 -2.54; O 119: 1.40 1.98 -1.35; O 92: 2.82 0.23 0.33; O 85: -1.77 -2.17 -0.54; O 121: -1.01 2.89 0.35; O 126: -1.34 -1.66 2.37; In 6: 0.20 1.27 -3.00; O 160: 1.14 2.23 2.10; In 12: -2.02 -1.20 -2.29; Zn 71: 0.78 -1.65 2.85; In 13: -0.45 -3.42 0.46; In 15: -2.86 1.96 0.61; O 150: -1.81 0.73 -2.95; O 120: -3.56 0.06 0.23; In 20: -3.15 -1.92 1.01; O 90: -2.09 1.65 2.79; Zn 41: -1.71 -0.17 3.49; O 75: 0.31 0.05 3.90", "about_this_form": ["This form came from a search for H on metal, which usually isn't the lowest at this charge: in r²SCAN a hydroxyl beside a metal–metal bond is often lower."], "atoms": [{"line": "O 1s of atom 123", "is": "the most changed O within 4 Å", "neighbours_(and_how_many_O_each_metal_has)": "Ga at 1.89 Å (4 O), In at 2.16 Å (4 O), In at 2.30 Å (5 O), In at 2.39 Å (5 O)", "from_the_defect_Å": 2.77, "in_the_perfect_film": "Ga at 1.83 Å (4 O), In at 2.17 Å (5 O), In at 2.20 Å (5 O), In at 2.65 Å (5 O)", "moved_from_there_Å": 0.42, "initial-state_shift_in_r²SCAN_eV": 0.2, "of_which_the_change_from_the_perfect_film_eV": 0.66, "shift_with_the_hole_eV": {"r²SCAN": 0.19, "LAK": 0.2, "HSE06": 0.19}}, {"line": "Zn 2p of atom 69", "is": "the nearest metal to an H on metal", "neighbours": "O at 1.97, 1.99 and 2.05 Å; H at 1.64 Å; nearest metal Zn at 2.83 Å", "from_the_defect_Å": 1.64, "in_the_perfect_film": "O at 1.82, 1.87 and 2.06 Å; nearest metal Zn at 2.83 Å", "moved_from_there_Å": 0.16, "initial-state_shift_in_r²SCAN_eV": 0.12, "of_which_the_change_from_the_perfect_film_eV": -0.46, "shift_with_the_hole_eV": {"r²SCAN": -0.3, "LAK": -0.32, "HSE06": -0.33}}], "other_atoms_within_4_Å": {"columns": "the atom (and its neighbours), its distance from the defect in Å, its initial-state shift in r²SCAN, and the change in that from the perfect film, in eV", "rows": ["In 21 (4 O and 1 H, was 5 O) 2.02 0.17 0.53", "O 108 (In3Zn) 2.71 0.41 0.11", "O 119 (In2Zn) 2.77 -0.45 -0.04", "O 92 (In2Zn) 2.85 -0.55 -0.13", "O 85 (In3) 2.86 -0.53 0.12", "O 121 (InZn3) 3.08 -0.30 -0.03", "O 126 (InZn3) 3.19 -0.23 0.04", "In 6 (5 O) 3.27 -0.10 0.11", "O 160 (InZn3) 3.27 -0.24 -0.23", "In 12 (5 O) 3.28 -0.24 0.27", "Zn 71 (5 O) 3.38 -0.01 0.01", "In 13 (5 O) 3.47 -0.05 0.11", "In 15 (5 O) 3.52 0.03 -0.04", "O 150 (In3) 3.53 -0.18 0.12", "O 120 (In3) 3.56 -0.17 0.12", "In 20 (6 O) 3.82 0.01 0.11", "O 90 (In2Zn2) 3.85 0.02 -0.04", "Zn 41 (4 O) 3.89 0.16 0.02", "O 75 (In2Zn2) 3.91 -0.14 0.02"]}, "initial-state_shifts_in_r²SCAN_of_the_cell's_90_O": {"mean_change_from_the_perfect_film_of_the_12_within_4_Å_eV": 0.06, "greatest_eV": {"here": 0.93, "at_the_same_sites_in_the_perfect_film": 0.97}, "number_over_+0.8_eV": {"here": 3, "at_the_same_sites_in_the_perfect_film": 3}}, "rough_addition_to_the_shifts_beside_the_defect_if_it_were_alone,_with_no_background_or_free_carriers,_as_a_point_charge_in_the_film's_calculated_static_permittivity_eV": -0.19, "mean_seconds_for_one_hole_on_16_vCPUs,_with_the_last_two_starting_from_r²SCAN's_orbitals": {"the start in PBEsol": 198, "r²SCAN": 361, "LAK": 414, "HSE06": 2426}, "run_times": ["r²SCAN ground state, with core levels and field gradients, in VASP, 2 runs (162 to 163 atoms): 504 to 549 s each on 16 vCPUs (AMD EPYC, Intel Xeon).", "single points with a core hole in r²SCAN, then LAK, then HSE06, in VASP, 2 runs (163 atoms): 3,221 to 3,582 s each on 16 vCPUs (AMD EPYC, Intel Xeon).", "LAK ground state, with core levels and field gradients, in VASP (163 atoms): 818 s on 16 vCPUs (AMD EPYC).", "HSE06 ground state, with core levels and field gradients, in VASP (163 atoms): 3,387 s on 16 vCPUs (AMD EPYC)."]}